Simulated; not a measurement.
{"formula": "CaVSiO5", "space_group": "C2/c", "property": "relaxed structure and formation energy", "method": {"name": "r²SCAN+U (U = 1 eV on V)", "program": "dft", "known_error": "On oxides and halides with a U in our tests, it missed measured formation enthalpies by 0.03 eV per atom and volumes by 1% on average. Its competing phases and elements may have used any of our builds. Put on one zero, their energies agreed within 0.13 meV per atom in nine of ten, but about one magnetic run in fifty ended in another state."}, "notes": ["The hull is built from a list of measured and predicted phases of these elements, in the same method. Most of those were relaxed by a learned potential and then loosely by DFT, which in a few left the potential's cell as it was.", "The energies of the metals with a U, and of O₂, F₂ and Cl₂, each have a shift that is fitted to measured formation enthalpies.", "A label such as O1 counts that element's sites, in the structure's order.", "The formation energy is relative to fcc Ca, V's fitted energy, diamond Si and O₂'s fitted energy.", "Our list of phases has no other structure of this formula, so none was compared.", "The relaxed crystal is itself among the listed phases, one from the Materials Project.", "Its gap is called direct or indirect in the zone of the magnetic cell, which is twice as large as the crystal's primitive cell and folds its bands.", "In our tests on six oxides and oxyhalides of Ti or V with one d electron, the gap in r²SCAN with a U was 0.1 to 0.7 eV too narrow in three, but about 0.8 too wide in the three whose measured gaps are only 0.1 to 0.2 eV.", "r²SCAN+U can choose the wrong magnetic order, or give one to a crystal that really has none.", "A U can give moments to a compound with one d electron that really has none, as it does the metal SrVO₃, and VO₂, whose ions really pair."], "caution": "Some of these results are doubtful; see the notes after them.", "structure": {"cell": {"a": 6.534, "b": 8.67, "c": 6.91, "beta": 113.41}, "sites": [["Ca", "4e", 0, 0.3318, 0.25], ["V", "4a", 0, 0, 0], ["Si", "4e", 0, 0.6822, 0.25], ["O", "4e", 0, 0.0637, 0.25], ["O", "8f", 0.1037, 0.2111, 0.6155], ["O", "8f", 0.1854, 0.4346, 0.911]], "relaxed_in": "r²SCAN+U (U = 1 eV on V)", "before_relaxation": {"source": "a calculated one from the Materials Project", "space_group": "C2/c", "cell": {"a": 6.627, "b": 8.774, "c": 7.029, "beta": 113.62}, "sites": [["Ca", "4e", 0, 0.3321, 0.25], ["V", "4a", 0, 0, 0], ["Si", "4e", 0, 0.6825, 0.25], ["O", "4e", 0, 0.0654, 0.25], ["O", "8f", 0.1038, 0.2112, 0.6167], ["O", "8f", 0.1848, 0.4347, 0.9092]]}}, "values": {"formation_energy_eV_per_atom": -3.057, "energy_above_hull_meV_per_atom": 0, "band_gap_eV": 0.89, "gap_is_direct": true, "least_direct_gap_eV": 0.89, "density_g_per_cm3": 3.68, "volume_Å3_per_atom": 11.23, "magnetic_order": "antiferromagnetic", "kind_of_order_is_decided_in_this_method": false, "net_moment_μB_per_formula_unit": 0.0, "dimensions_of_bonding": 3, "is_polar": false, "nearest_neighbours_Å": {"Si–O": 1.63, "V–O": 1.81, "Ca–O": 2.32}, "neighbours": {"Ca": "9 O (7 at 2.32 to 2.56 and 2 at 3.16 Å) and 1 Si at 3.04 Å [2 more O at 3.55 Å]", "V": "6 O (2 at 1.81, 2 at 1.98 and 2 at 2.00 Å) [VO₆ octahedron, uneven bonds]", "Si": "4 O (2 at 1.63 and 2 at 1.64 Å) [SiO₄ tetrahedron, angles 103 to 112°]", "O1": "2 V at 1.81 Å (145° apart) and 1 Ca at 2.32 Å", "O2": "1 Si at 1.64 Å, 1 V at 2.00 Å (Si–O–V 126°) and 2 Ca at 2.41 and 2.56 Å", "O3": "1 Si at 1.63 Å, 1 V at 1.98 Å (Si–O–V 142°) and 2 Ca at 2.40 and 3.16 Å"}, "shortest_distances_of_other_pairs_Å": {"V–Si": 3.25, "Ca–V": 3.36, "V–V": 3.46, "Si–Si": 3.88, "Ca–Ca": 3.96}, "lowest_mixture_of_other_formulas": [{"formula": "Ca3V2Si3O12", "space_group": "I4_1/acd", "share_of_atoms": 0.417, "formation_energy_eV_per_atom": -3.187, "structure_is_from": "the Materials Project"}, {"formula": "Ca2V2O7", "space_group": "P-1", "share_of_atoms": 0.229, "formation_energy_eV_per_atom": -2.925, "structure_is_from": "the Materials Project"}, {"formula": "SiO2", "space_group": "P3_221", "share_of_atoms": 0.188, "formation_energy_eV_per_atom": -3.12, "structure_is_from": "the Materials Project"}, {"formula": "CaV2O5", "space_group": "Pmmn", "share_of_atoms": 0.167, "formation_energy_eV_per_atom": -2.814, "structure_is_from": "the Materials Project"}], "energy_above_that_mixture_meV_per_atom": -4}, "notes_on_the_results": {"notes": ["A learned potential took the relaxation's first steps, and DFT finished it. Its relaxation looked for no distortion of lower symmetry, except any that an order of spins or orbitals brings. A separate calculation of its harmonic phonons, in the same method, gave an imaginary mode. That may mean that the crystal would distort at 0 K, but in a metal or a magnet it can also be only an error of that calculation. These values are for the structure as given.", "Through its 9 O, Ca shares edges with 4 Ca, 4 V and 3 Si, and corners with 2 V and 2 Si. Through its 6 O, V shares edges with 4 Ca, and corners with 2 Ca, 2 V (V–O–V 145°) and 4 Si. Through its 4 O, Si shares edges with 3 Ca, and corners with 2 Ca and 4 V.", "The magnetic order is undecided, since the lowest states are too close to rank with confidence.", "The gap depends on the order: in r²SCAN+U and on the same k-points, another state, with a net moment of 1.0 μB per formula unit, has a gap that is 0.28 eV narrower.", "Occupations of the d shells' natural orbitals, out of 1 for each spin, with U = 1 eV on V: V, majority 0.99, 0.36, 0.28, 0.24, 0.21 and minority 0.32, 0.26, 0.19, 0.17, 0.10.", "The electrons with a U may settle in several states, and this is the lowest that a search found in this cell."]}, "run_times": {"relaxation_and_ground_state": ["r²SCAN+U single point, 17 runs: from 9 s (16 atoms, 84 k-points, spin-polarised, light settings) to 61 s (16 atoms, 245 k-points, spin-polarised) on 4 vCPUs, summing to 6.7 min.", "r²SCAN+U single point, 2 runs (32 atoms, 48 k-points, spin-polarised, light settings): 3 to 4 s each on one H100 GPU.", "r²SCAN+U single point, 3 runs (spin-polarised): from 12 s (32 atoms, 48 k-points, light settings) to 26 s (32 atoms, 120 k-points) on 16 vCPUs (AMD EPYC), summing to 51 s.", "r²SCAN+U search for the lowest filling of the orbitals (16 atoms, 18 k-points, spin-polarised, light settings): 50 s on 4 vCPUs (Intel Xeon 6975P-C).", "r²SCAN+U search for the lowest filling of the orbitals (32 atoms, 8 k-points, spin-polarised, light settings): 6 s on 16 vCPUs (AMD EPYC).", "r²SCAN+U relaxation (16 atoms, 96 k-points, spin-polarised, 6 steps): 32 s on 4 vCPUs (AMD EPYC 9R45).", "r²SCAN+U single point with band energies, 2 runs (32 atoms, 120 k-points, spin-polarised): 44 s (bands at 126 k-points) and 49 s (bands at 21 k-points) on 16 vCPUs.", "Together these used 72 vCPU-minutes and 7 s of an H100."]}}